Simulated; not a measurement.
{"formula": "CsTl2AgCl4", "space_group": "Cmcm", "property": "electric field gradients and quadrupole couplings", "method": {"name": "r²SCAN+rVV10", "program": "dft", "known_error": "In our tests on 74 crystals, 83 quadrupole couplings of various elements lay typically 10% from the measured ones, and within 25% four times in five, though small ones can be far off."}, "notes": ["The gradients are for atoms at rest. Vzz is the tensor's principal value of largest size. A coupling is the size of eQVzz/h, for the isotope's tabulated quadrupole moment Q (Stone, IAEA, INDC(NDS)-0833, 2021). A site's number counts its element's sites in the structure's order.", "Spin–orbit coupling is left out, which can move the gradients at and beside Tl. In our tests it moved some heavy elements' by next to nothing, and Bi's in Bi₂Se₃ by over half.", "We haven't compared a gradient at Tl with measurement, so the known error doesn't cover it.", "The remaining notes are on the crystal's structure and ground state.", "r²SCAN+rVV10 puts Cu's and Ag's filled d levels too high, so such a compound's gap is typically 1 to 2 eV too narrow, and can close."], "caution": "Some of these results are doubtful; see the notes after them.", "values": {"sites": {"Cs": {"Vzz_1e21_V_per_m2": -1.23, "asymmetry": 0.67, "isotope": "133Cs", "quadrupole_coupling_size_MHz": 0.102, "highest_NQR_line_MHz": 0.021}, "Tl": {"Vzz_1e21_V_per_m2": 1.38, "asymmetry": 0.88}, "Ag": {"Vzz_1e21_V_per_m2": 1.24, "asymmetry": 0.68}, "Cl1": {"Vzz_1e21_V_per_m2": -2.67, "asymmetry": 0.1, "Vzz_axis": "at 89° to its shortest bond (to Tl)", "isotope": "35Cl", "quadrupole_coupling_size_MHz": 5.27, "highest_NQR_line_MHz": 2.64}, "Cl2": {"Vzz_1e21_V_per_m2": 6.57, "asymmetry": 0.52, "Vzz_axis": "along a", "isotope": "35Cl", "quadrupole_coupling_size_MHz": 13.0, "highest_NQR_line_MHz": 6.78}, "Cl3": {"Vzz_1e21_V_per_m2": 6.56, "asymmetry": 0.16, "Vzz_axis": "towards a neighbouring Ag", "isotope": "35Cl", "quadrupole_coupling_size_MHz": 13.0, "highest_NQR_line_MHz": 6.51}}}, "structure": {"cell": {"a": 4.392, "b": 15.262, "c": 15.427}, "sites": [["Cs", "4c", 0, 0.1063, 0.25], ["Tl", "8f", 0, 0.3672, 0.0507], ["Ag", "4c", 0, 0.8403, 0.25], ["Cl", "4a", 0, 0, 0], ["Cl", "4c", 0, 0.4314, 0.25], ["Cl", "8f", 0, 0.2723, 0.6252]], "relaxed_in": "r²SCAN+rVV10", "starting_structure": "a calculated one from the Alexandria database"}, "ground_state": {"method": "r²SCAN+rVV10", "program": "dft", "energy_above_hull_meV_per_atom": 39, "magnetic_order": "none"}, "notes_on_the_results": {"notes": ["By Löwdin's projections, Cl1's p orbital along the axis of Vzz holds 1.89 electrons, and the two across it 1.79 each on average; Cl2's p orbital along the axis of Vzz holds 1.80 electrons, and the two across it 1.85 each on average; Cl3's p orbital along the axis of Vzz holds 1.78 electrons, and the two across it 1.85 each on average. These counts move charge from anions to cations, so they compare only between sites with like neighbours, and to about 0.03 electron. In our tests an imbalance of under 0.2 electron followed the gradient poorly.", "Where the asymmetry is near 1, Vzz's sign and axis say little."]}, "run_times": {"this_property": ["r²SCAN+rVV10 single point with electric field gradients (16 atoms, 80 k-points): 8 s on 16 vCPUs (AMD EPYC).", "r²SCAN+rVV10 single point (16 atoms, 80 k-points): 26 s on 16 vCPUs (Intel Xeon).", "Together these used 9.1 vCPU-minutes."]}}